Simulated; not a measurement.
{"material": "amorphous P₀.₈Hf₀.₂O₁.₇₅N₀.₄₄ on GaN", "family": "amorphous insulators on GaN and silicon carbide", "design": {"channel": "GaN", "host": "P", "guest": "Hf", "share": 0.2, "nitrogen": 0.2}, "what": "one periodic stack of amorphous P₀.₈Hf₀.₂O₁.₇₅N₀.₄₄ and GaN(0001), with two interfaces", "formula": "Ga120Hf7H18N137O70P29", "method": "Quenched from the melt with the learned potential PET-MAD, and partly relaxed in r²SCAN with the channel's inner planes held. The barriers use this stack's line-up, HSE06 edges for the channel, and dielectric-dependent PBE0 edges for the vibrating glass. The channel is two mirrored halves, whose backs are capped with hydrogen and face each other across a gap.", "check_against_measurements": {"summary": "Barriers for holes were compared with 18 photoemission values from three groups, mostly of simple oxides on GaN. A change of insulator within one group's values was 0.63 eV off, against 1.03 eV for predicting no change, but among the metal oxides alone it was hardly better than predicting no change. Barriers for electrons failed the same check (1.6 eV off, no better than no change), and oxynitrides, the interface's own dipole and the other properties are unchecked.", "properties": {"barrier for holes": {"bar": "missed, with an error in a change of 0.63 eV, where 0.5 was allowed and predicting no change gives 1.03", "least_change_taken_as_resolved": "0.65 eV"}}, "failed": {"barrier for electrons": "an error in a change of 1.63 eV, against a bar of 0.50 and 1.60 for predicting no change"}}, "known_limit": "Against 12 measured cases on GaN and SiC, ten of this method's conduction edges were within about 0.8 eV, as often high as low. MgO's was about 3 eV too low, and that of an oxide of Al and Ti 1.5 eV too high. So a change in the barrier for electrons between insulators was no better than predicting none.", "caveats": ["By our own rule, a cell is partly crystallised if its cations' strongest Bragg peak is over half a perfect crystal's. Glassy ones have 0.15 to 0.4 of it, and some lie between.", "The hybrid's gaps of these glasses can miss those of real films by about 2 eV either way. Silica's is 9.9 eV against a measured 8.9 (Afanas'ev and Stesmans, 2000), and MgO's barriers on GaN are 2.3 eV for holes and 0.1 for electrons, against a measured 1.2 and 2.8 (Supardan and colleagues, 2019)."], "quench_ps": 13.8, "partly_crystallised": false, "strongest_bragg_peak_of_the_cations": 0.197, "barriers_ev": {"electrons": null, "holes": null}, "r2scan_gap_at_one_k_point_ev": 0.013, "largest_force_left_ev_angstrom": 0.121, "structure_from_learned_potential": {"lattice_angstrom": [[9.567, 5.524, 0.0], [-9.567, 5.524, 0.0], [0.0, 0.0, 47.563]], "sites_fractional": [["Ga", 0.0008, 0.5041, 0.5895], ["Ga", 0.1634, 0.8365, 0.5926], ["Ga", 0.0059, 0.0106, 0.5906], ["Ga", 0.1725, 0.3372, 0.5891], ["Ga", 0.3339, 0.6664, 0.5901], ["Ga", 0.3333, 0.1671, 0.5882], ["Ga", 0.4976, 0.5032, 0.5886], ["Ga", 0.6663, 0.8303, 0.591], ["Ga", 0.4934, 0.9943, 0.5896], ["Ga", 0.6645, 0.334, 0.5848], ["Ga", 0.8261, 0.6643, 0.5887], ["Ga", 0.8379, 0.1736, 0.5935], ["N", 0.168, 0.6728, 0.5775], ["N", 0.3281, 0.9963, 0.5754], ["N", 0.1696, 0.1703, 0.5746], ["N", 0.3326, 0.502, 0.5744], ["N", 0.502, 0.8317, 0.5766], ["N", 0.5014, 0.338, 0.5755], ["N", 0.6643, 0.6684, 0.5743], ["N", 0.8323, 0.0043, 0.5788], ["N", 0.6668, 0.1662, 0.5781], ["N", 0.8313, 0.4995, 0.5751], ["N", 0.9955, 0.8354, 0.5781], ["N", 0.0016, 0.3367, 0.5774], ["Ga", 0.1679, 0.6688, 0.5361], ["Ga", 0.3319, 0.9986, 0.5353], ["Ga", 0.167, 0.1672, 0.5347], ["Ga", 0.3331, 0.5003, 0.5347], ["Ga", 0.5004, 0.8321, 0.5357], ["Ga", 0.4992, 0.3342, 0.5345], ["Ga", 0.666, 0.6672, 0.5346], ["Ga", 0.8329, 0.0004, 0.5366], ["Ga", 0.667, 0.1651, 0.5356], ["Ga", 0.8339, 0.5009, 0.5344], ["Ga", 0.0002, 0.8343, 0.5362], ["Ga", 0.0003, 0.3335, 0.5359], ["N", 0.0, 0.5, 0.5218], ["N", 0.1667, 0.8333, 0.5218], ["N", 0.0, 0.0, 0.5218], ["N", 0.1667, 0.3333, 0.5218], ["N", 0.3333, 0.6667, 0.5218], ["N", 0.3333, 0.1667, 0.5218], ["N", 0.5, 0.5, 0.5218], ["N", 0.6667, 0.8333, 0.5218], ["N", 0.5, 0.0, 0.5218], ["N", 0.6667, 0.3333, 0.5218], ["N", 0.8333, 0.6667, 0.5218], ["N", 0.8333, 0.1667, 0.5218], ["Ga", 0.0, 0.5, 0.4807], ["Ga", 0.1667, 0.8333, 0.4807], ["Ga", 0.0, 0.0, 0.4807], ["Ga", 0.1667, 0.3333, 0.4807], ["Ga", 0.3333, 0.6667, 0.4807], ["Ga", 0.3333, 0.1667, 0.4807], ["Ga", 0.5, 0.5, 0.4807], ["Ga", 0.6667, 0.8333, 0.4807], ["Ga", 0.5, 0.0, 0.4807], ["Ga", 0.6667, 0.3333, 0.4807], ["Ga", 0.8333, 0.6667, 0.4807], ["Ga", 0.8333, 0.1667, 0.4807], ["N", 0.1667, 0.6667, 0.4672], ["N", 0.3333, 1.0, 0.4672], ["N", 0.1667, 0.1667, 0.4672], ["N", 0.3333, 0.5, 0.4672], ["N", 0.5, 0.8333, 0.4672], ["N", 0.5, 0.3333, 0.4672], ["N", 0.6667, 0.6667, 0.4672], ["N", 0.8333, 1.0, 0.4672], ["N", 0.6667, 0.1667, 0.4672], ["N", 0.8333, 0.5, 0.4672], ["N", 0.0, 0.8333, 0.4672], ["N", 1.0, 0.3333, 0.4672], ["Ga", 0.1667, 0.6667, 0.4261], ["Ga", 0.3333, 1.0, 0.4261], ["Ga", 0.1667, 0.1667, 0.4261], ["Ga", 0.3333, 0.5, 0.4261], ["Ga", 0.5, 0.8333, 0.4261], ["Ga", 0.5, 0.3333, 0.4261], ["Ga", 0.6667, 0.6667, 0.4261], ["Ga", 0.8333, 1.0, 0.4261], ["Ga", 0.6667, 0.1667, 0.4261], ["Ga", 0.8333, 0.5, 0.4261], ["Ga", 0.0, 0.8333, 0.4261], ["Ga", 1.0, 0.3333, 0.4261], ["N", 0.0, 0.5, 0.4126], ["N", 0.1667, 0.8333, 0.4126], ["N", 0.0, 0.0, 0.4126], ["N", 0.1667, 0.3333, 0.4126], ["N", 0.3333, 0.6667, 0.4126], ["N", 0.3333, 0.1667, 0.4126], ["N", 0.5, 0.5, 0.4126], ["N", 0.6667, 0.8333, 0.4126], ["N", 0.5, 0.0, 0.4126], ["N", 0.6667, 0.3333, 0.4126], ["N", 0.8333, 0.6667, 0.4126], ["N", 0.8333, 0.1667, 0.4126], ["Ga", 0.0, 0.5, 0.3715], ["Ga", 0.1667, 0.8333, 0.3715], ["Ga", 0.0, 0.0, 0.3715], ["Ga", 0.1667, 0.3333, 0.3715], ["Ga", 0.3333, 0.6667, 0.3715], ["Ga", 0.3333, 0.1667, 0.3715], ["Ga", 0.5, 0.5, 0.3715], ["Ga", 0.6667, 0.8333, 0.3715], ["Ga", 0.5, 0.0, 0.3715], ["Ga", 0.6667, 0.3333, 0.3715], ["Ga", 0.8333, 0.6667, 0.3715], ["Ga", 0.8333, 0.1667, 0.3715], ["N", 0.1667, 0.6667, 0.358], ["N", 0.3333, 1.0, 0.358], ["N", 0.1667, 0.1667, 0.358], ["N", 0.3333, 0.5, 0.358], ["N", 0.5, 0.8333, 0.358], ["N", 0.5, 0.3333, 0.358], ["N", 0.6667, 0.6667, 0.358], ["N", 0.8333, 1.0, 0.358], ["N", 0.6667, 0.1667, 0.358], ["N", 0.8333, 0.5, 0.358], ["N", 0.0, 0.8333, 0.358], ["N", 1.0, 0.3333, 0.358], ["H", 0.3333, 1.0, 0.3366], ["H", 0.1667, 0.1667, 0.3366], ["H", 0.3333, 0.5, 0.3366], ["H", 0.5, 0.8333, 0.3366], ["H", 0.6667, 0.6667, 0.3366], ["H", 0.6667, 0.1667, 0.3366], ["H", 0.8333, 0.5, 0.3366], ["H", 0.0, 0.8333, 0.3366], ["H", 1.0, 0.3333, 0.3366], ["Ga", 0.9953, 0.5037, 0.9967], ["Ga", 0.1672, 0.8312, 0.9998], ["Ga", 0.0005, 0.9978, 0.9995], ["Ga", 0.1667, 0.3322, 0.0008], ["Ga", 0.3343, 0.6681, 0.0017], ["Ga", 0.3317, 0.165, 0.0007], ["Ga", 0.5006, 0.502, 0.0003], ["Ga", 0.666, 0.8326, 0.0018], ["Ga", 0.5035, 0.9985, 0.0006], ["Ga", 0.6597, 0.3263, 0.0013], ["Ga", 0.83, 0.6658, 0.0001], ["Ga", 0.8368, 0.1641, 0.0002], ["N", 0.1647, 0.6649, 0.0128], ["N", 0.3363, 0.9989, 0.0134], ["N", 0.1643, 0.1645, 0.0141], ["N", 0.3336, 0.5005, 0.0135], ["N", 0.5003, 0.8326, 0.0155], ["N", 0.4954, 0.3329, 0.0134], ["N", 0.6654, 0.6656, 0.015], ["N", 0.8353, 0.9964, 0.0139], ["N", 0.6705, 0.1643, 0.0138], ["N", 0.8256, 0.4962, 0.0128], ["N", 0.9994, 0.8297, 0.0131], ["N", 0.0009, 0.3385, 0.0119], ["Ga", 0.1659, 0.6663, 0.0542], ["Ga", 0.3339, 0.9995, 0.0544], ["Ga", 0.1661, 0.166, 0.0547], ["Ga", 0.3339, 0.5003, 0.0547], ["Ga", 0.5003, 0.8334, 0.0555], ["Ga", 0.4992, 0.3335, 0.0547], ["Ga", 0.6667, 0.6665, 0.0551], ["Ga", 0.834, 0.9993, 0.0547], ["Ga", 0.6673, 0.1659, 0.0547], ["Ga", 0.8327, 0.4998, 0.0541], ["Ga", 0.9998, 0.8329, 0.0543], ["Ga", 0.0002, 0.3349, 0.0538], ["N", 0.0, 0.5, 0.0681], ["N", 0.1667, 0.8333, 0.0681], ["N", 0.0, 0.0, 0.0681], ["N", 0.1667, 0.3333, 0.0681], ["N", 0.3333, 0.6667, 0.0681], ["N", 0.3333, 0.1667, 0.0681], ["N", 0.5, 0.5, 0.0681], ["N", 0.6667, 0.8333, 0.0681], ["N", 0.5, 0.0, 0.0681], ["N", 0.6667, 0.3333, 0.0681], ["N", 0.8333, 0.6667, 0.0681], ["N", 0.8333, 0.1667, 0.0681], ["Ga", 0.0, 0.5, 0.1092], ["Ga", 0.1667, 0.8333, 0.1092], ["Ga", 0.0, 0.0, 0.1092], ["Ga", 0.1667, 0.3333, 0.1092], ["Ga", 0.3333, 0.6667, 0.1092], ["Ga", 0.3333, 0.1667, 0.1092], ["Ga", 0.5, 0.5, 0.1092], ["Ga", 0.6667, 0.8333, 0.1092], ["Ga", 0.5, 0.0, 0.1092], ["Ga", 0.6667, 0.3333, 0.1092], ["Ga", 0.8333, 0.6667, 0.1092], ["Ga", 0.8333, 0.1667, 0.1092], ["N", 0.1667, 0.6667, 0.1227], ["N", 0.3333, 1.0, 0.1227], ["N", 0.1667, 0.1667, 0.1227], ["N", 0.3333, 0.5, 0.1227], ["N", 0.5, 0.8333, 0.1227], ["N", 0.5, 0.3333, 0.1227], ["N", 0.6667, 0.6667, 0.1227], ["N", 0.8333, 1.0, 0.1227], ["N", 0.6667, 0.1667, 0.1227], ["N", 0.8333, 0.5, 0.1227], ["N", 0.0, 0.8333, 0.1227], ["N", 1.0, 0.3333, 0.1227], ["Ga", 0.1667, 0.6667, 0.1638], ["Ga", 0.3333, 1.0, 0.1638], ["Ga", 0.1667, 0.1667, 0.1638], ["Ga", 0.3333, 0.5, 0.1638], ["Ga", 0.5, 0.8333, 0.1638], ["Ga", 0.5, 0.3333, 0.1638], ["Ga", 0.6667, 0.6667, 0.1638], ["Ga", 0.8333, 1.0, 0.1638], ["Ga", 0.6667, 0.1667, 0.1638], ["Ga", 0.8333, 0.5, 0.1638], ["Ga", 0.0, 0.8333, 0.1638], ["Ga", 1.0, 0.3333, 0.1638], ["N", 0.0, 0.5, 0.1773], ["N", 0.1667, 0.8333, 0.1773], ["N", 0.0, 0.0, 0.1773], ["N", 0.1667, 0.3333, 0.1773], ["N", 0.3333, 0.6667, 0.1773], ["N", 0.3333, 0.1667, 0.1773], ["N", 0.5, 0.5, 0.1773], ["N", 0.6667, 0.8333, 0.1773], ["N", 0.5, 0.0, 0.1773], ["N", 0.6667, 0.3333, 0.1773], ["N", 0.8333, 0.6667, 0.1773], ["N", 0.8333, 0.1667, 0.1773], ["Ga", 0.0, 0.5, 0.2184], ["Ga", 0.1667, 0.8333, 0.2184], ["Ga", 0.0, 0.0, 0.2184], ["Ga", 0.1667, 0.3333, 0.2184], ["Ga", 0.3333, 0.6667, 0.2184], ["Ga", 0.3333, 0.1667, 0.2184], ["Ga", 0.5, 0.5, 0.2184], ["Ga", 0.6667, 0.8333, 0.2184], ["Ga", 0.5, 0.0, 0.2184], ["Ga", 0.6667, 0.3333, 0.2184], ["Ga", 0.8333, 0.6667, 0.2184], ["Ga", 0.8333, 0.1667, 0.2184], ["N", 0.1667, 0.6667, 0.2319], ["N", 0.3333, 1.0, 0.2319], ["N", 0.1667, 0.1667, 0.2319], ["N", 0.3333, 0.5, 0.2319], ["N", 0.5, 0.8333, 0.2319], ["N", 0.5, 0.3333, 0.2319], ["N", 0.6667, 0.6667, 0.2319], ["N", 0.8333, 1.0, 0.2319], ["N", 0.6667, 0.1667, 0.2319], ["N", 0.8333, 0.5, 0.2319], ["N", 0.0, 0.8333, 0.2319], ["N", 1.0, 0.3333, 0.2319], ["H", 0.3333, 1.0, 0.2533], ["H", 0.1667, 0.1667, 0.2533], ["H", 0.3333, 0.5, 0.2533], ["H", 0.5, 0.8333, 0.2533], ["H", 0.6667, 0.6667, 0.2533], ["H", 0.6667, 0.1667, 0.2533], ["H", 0.8333, 0.5, 0.2533], ["H", 0.0, 0.8333, 0.2533], ["H", 1.0, 0.3333, 0.2533], ["O", 0.771, 0.9041, 0.8436], ["P", 0.4636, 0.5036, 0.7469], ["N", 0.0283, 0.3292, 0.9296], ["P", 0.9533, 0.8057, 0.7384], ["N", 0.6305, 0.8009, 0.9615], ["O", 0.0335, 0.9172, 0.6742], ["N", 0.9653, 0.9252, 0.8044], ["O", 0.3394, 0.5085, 0.673], ["O", 0.3049, 0.1295, 0.9624], ["O", 0.8392, 0.7678, 0.7625], ["P", 0.8138, 0.0784, 0.743], ["O", 0.174, 0.865, 0.9609], ["N", 0.6708, 0.6585, 0.8659], ["N", 0.3769, 0.3603, 0.7626], ["O", 0.8758, 0.8754, 0.8906], ["O", 0.1414, 0.8741, 0.6302], ["O", 0.0363, 0.0927, 0.6258], ["O", 0.7513, 0.6151, 0.6242], ["O", 0.0017, 0.4318, 0.6631], ["O", 0.6312, 0.3287, 0.7028], ["O", 0.3601, 0.8128, 0.832], ["P", 0.0018, 0.0812, 0.7968], ["P", 0.1752, 0.9983, 0.9515], ["O", 0.5296, 0.9651, 0.9629], ["P", 0.6585, 0.675, 0.9508], ["O", 0.1456, 0.0896, 0.8738], ["O", 0.3015, 0.5825, 0.81], ["Hf", 0.7291, 0.5431, 0.7006], ["P", 0.6553, 0.2836, 0.9379], ["P", 0.8764, 0.1938, 0.9344], ["O", 0.7034, 0.4317, 0.9303], ["N", 0.5906, 0.5388, 0.7294], ["P", 0.2408, 0.8184, 0.8146], ["O", 0.0261, 0.1431, 0.8261], ["Hf", 0.2243, 0.5832, 0.7703], ["O", 0.0416, 0.9965, 0.961], ["P", 0.6462, 0.6472, 0.6395], ["O", 0.8662, 0.7422, 0.7129], ["O", 0.8822, 0.5105, 0.7235], ["O", 0.1495, 0.3747, 0.7715], ["O", 0.5705, 0.1728, 0.9155], ["O", 0.3047, 0.1235, 0.712], ["P", 0.6456, 0.2246, 0.6828], ["P", 0.5005, 0.824, 0.951], ["O", 0.7912, 0.2498, 0.8437], ["O", 0.148, 0.1535, 0.7803], ["O", 0.7963, 0.2824, 0.9418], ["O", 0.1275, 0.6503, 0.9084], ["Hf", 0.0857, 0.0915, 0.7016], ["N", 0.2116, 0.3541, 0.6283], ["O", 0.8947, 0.092, 0.7781], ["O", 0.8566, 0.2273, 0.6311], ["N", 0.3122, 0.6054, 0.865], ["O", 0.2314, 0.9438, 0.8186], ["P", 0.4256, 0.1048, 0.719], ["Hf", 0.2976, 0.6471, 0.9037], ["O", 0.8027, 0.4797, 0.6651], ["P", 0.9538, 0.5435, 0.6561], ["O", 0.6614, 0.6813, 0.9183], ["O", 0.6032, 0.2326, 0.6521], ["O", 0.5388, 0.5339, 0.9613], ["P", 0.2405, 0.1446, 0.899], ["P", 0.11, 0.843, 0.6631], ["O", 0.2563, 0.9159, 0.676], ["O", 0.3594, 0.7035, 0.9631], ["O", 0.2141, 0.3304, 0.9639], ["P", 0.794, 0.3628, 0.8601], ["O", 0.8701, 0.1306, 0.9642], ["P", 0.1234, 0.2116, 0.647], ["N", 0.503, 0.0801, 0.6927], ["P", 0.7733, 0.7186, 0.8919], ["Hf", 0.4042, 0.0597, 0.6501], ["O", 0.0076, 0.517, 0.7702], ["P", 0.5084, 0.1857, 0.884], ["P", 0.9537, 0.6501, 0.8332], ["O", 0.0393, 0.7361, 0.7472], ["O", 0.4058, 0.603, 0.7509], ["O", 0.1878, 0.0048, 0.9187], ["N", 0.0395, 0.6852, 0.6712], ["N", 0.8888, 0.0534, 0.7195], ["O", 0.5278, 0.7356, 0.8329], ["O", 0.2898, 0.4797, 0.9214], ["N", 0.3976, 0.231, 0.8936], ["O", 0.3107, 0.6184, 0.6275], ["N", 0.0127, 0.2081, 0.6702], ["P", 0.338, 0.5075, 0.6423], ["O", 0.9203, 0.6769, 0.8012], ["O", 0.8104, 0.091, 0.9121], ["P", 0.672, 0.7463, 0.8393], ["O", 0.6774, 0.795, 0.6295], ["O", 0.7995, 0.703, 0.9625], ["O", 0.9709, 0.7787, 0.8491], ["O", 0.2161, 0.1847, 0.6667], ["O", 0.4619, 0.0529, 0.8698], ["O", 0.1636, 0.2466, 0.7305], ["P", 0.2119, 0.2879, 0.7607], ["P", 0.9044, 0.2614, 0.6626], ["N", 0.7042, 0.7002, 0.8094], ["O", 0.3616, 0.1698, 0.6246], ["O", 0.8722, 0.3977, 0.8887], ["O", 0.9757, 0.5495, 0.9616], ["O", 0.1534, 0.6063, 0.7301], ["N", 0.4893, 0.53, 0.628], ["O", 0.1827, 0.2227, 0.9173], ["O", 0.1066, 0.6775, 0.8285], ["O", 0.6335, 0.3215, 0.8707], ["O", 0.5826, 0.2434, 0.9664], ["Hf", 0.9319, 0.536, 0.9207], ["O", 0.6618, 0.6347, 0.6706], ["P", 0.0115, 0.5789, 0.7413], ["P", 0.3655, 0.6707, 0.8363], ["P", 0.8505, 0.77, 0.7957], ["O", 0.4801, 0.8126, 0.9194], ["O", 0.4655, 0.093, 0.7475], ["O", 0.4568, 0.9537, 0.626], ["O", 0.9724, 0.5587, 0.6238], ["Hf", 0.9729, 0.9641, 0.8515], ["N", 0.7844, 0.2175, 0.6846], ["P", 0.1744, 0.3435, 0.9336], ["N", 0.8458, 0.5081, 0.8439], ["O", 0.8569, 0.6498, 0.9013], ["O", 0.0558, 0.9575, 0.736], ["O", 0.253, 0.771, 0.785]]}, "structure_after_r2scan": {"lattice_angstrom": [[9.567, 5.524, 0.0], [-9.567, 5.524, 0.0], [0.0, 0.0, 47.563]], "sites_fractional": [["Ga", 0.0019, 0.5014, 0.5879], ["Ga", 0.1626, 0.833, 0.5925], ["Ga", 0.0062, 0.0089, 0.5904], ["Ga", 0.1728, 0.3345, 0.5897], ["Ga", 0.3338, 0.664, 0.5908], ["Ga", 0.3326, 0.1629, 0.5889], ["Ga", 0.4973, 0.501, 0.5886], ["Ga", 0.667, 0.8278, 0.5911], ["Ga", 0.4913, 0.9902, 0.59], ["Ga", 0.6649, 0.3326, 0.5853], ["Ga", 0.8267, 0.6635, 0.5877], ["Ga", 0.8364, 0.1704, 0.593], ["N", 0.1694, 0.671, 0.5772], ["N", 0.3274, 0.9931, 0.5754], ["N", 0.1702, 0.1689, 0.5749], ["N", 0.3321, 0.4997, 0.5747], ["N", 0.5023, 0.8289, 0.5769], ["N", 0.5002, 0.3343, 0.5761], ["N", 0.6635, 0.666, 0.5741], ["N", 0.8325, 0.0019, 0.5788], ["N", 0.6651, 0.1633, 0.5784], ["N", 0.8323, 0.4979, 0.5752], ["N", 0.9966, 0.8344, 0.5779], ["N", 0.0014, 0.333, 0.5773], ["Ga", 0.1687, 0.6691, 0.5359], ["Ga", 0.3319, 0.9984, 0.5353], ["Ga", 0.1673, 0.1673, 0.5349], ["Ga", 0.3329, 0.5001, 0.5349], ["Ga", 0.5003, 0.8317, 0.536], ["Ga", 0.4988, 0.3337, 0.5348], ["Ga", 0.6657, 0.667, 0.5344], ["Ga", 0.8328, 0.9999, 0.5366], ["Ga", 0.6665, 0.1646, 0.5357], ["Ga", 0.8337, 0.5005, 0.5343], ["Ga", 0.0007, 0.8344, 0.5361], ["Ga", 0.0006, 0.3328, 0.5358], ["N", 0.0, 0.5, 0.5218], ["N", 0.1667, 0.8333, 0.5218], ["N", 0.0, 0.0, 0.5218], ["N", 0.1667, 0.3333, 0.5218], ["N", 0.3333, 0.6667, 0.5218], ["N", 0.3333, 0.1667, 0.5218], ["N", 0.5, 0.5, 0.5218], ["N", 0.6667, 0.8333, 0.5218], ["N", 0.5, 0.0, 0.5218], ["N", 0.6667, 0.3333, 0.5218], ["N", 0.8333, 0.6667, 0.5218], ["N", 0.8333, 0.1667, 0.5218], ["Ga", 0.0, 0.5, 0.4807], ["Ga", 0.1667, 0.8333, 0.4807], ["Ga", 0.0, 0.0, 0.4807], ["Ga", 0.1667, 0.3333, 0.4807], ["Ga", 0.3333, 0.6667, 0.4807], ["Ga", 0.3333, 0.1667, 0.4807], ["Ga", 0.5, 0.5, 0.4807], ["Ga", 0.6667, 0.8333, 0.4807], ["Ga", 0.5, 0.0, 0.4807], ["Ga", 0.6667, 0.3333, 0.4807], ["Ga", 0.8333, 0.6667, 0.4807], ["Ga", 0.8333, 0.1667, 0.4807], ["N", 0.1667, 0.6667, 0.4672], ["N", 0.3333, 1.0, 0.4672], ["N", 0.1667, 0.1667, 0.4672], ["N", 0.3333, 0.5, 0.4672], ["N", 0.5, 0.8333, 0.4672], ["N", 0.5, 0.3333, 0.4672], ["N", 0.6667, 0.6667, 0.4672], ["N", 0.8333, 1.0, 0.4672], ["N", 0.6667, 0.1667, 0.4672], ["N", 0.8333, 0.5, 0.4672], ["N", 0.0, 0.8333, 0.4672], ["N", 1.0, 0.3333, 0.4672], ["Ga", 0.1667, 0.6667, 0.4261], ["Ga", 0.3333, 1.0, 0.4261], ["Ga", 0.1667, 0.1667, 0.4261], ["Ga", 0.3333, 0.5, 0.4261], ["Ga", 0.5, 0.8333, 0.4261], ["Ga", 0.5, 0.3333, 0.4261], ["Ga", 0.6667, 0.6667, 0.4261], ["Ga", 0.8333, 1.0, 0.4261], ["Ga", 0.6667, 0.1667, 0.4261], ["Ga", 0.8333, 0.5, 0.4261], ["Ga", 0.0, 0.8333, 0.4261], ["Ga", 1.0, 0.3333, 0.4261], ["N", 0.0, 0.5, 0.4126], ["N", 0.1667, 0.8333, 0.4126], ["N", 0.0, 0.0, 0.4126], ["N", 0.1667, 0.3333, 0.4126], ["N", 0.3333, 0.6667, 0.4126], ["N", 0.3333, 0.1667, 0.4126], ["N", 0.5, 0.5, 0.4126], ["N", 0.6667, 0.8333, 0.4126], ["N", 0.5, 0.0, 0.4126], ["N", 0.6667, 0.3333, 0.4126], ["N", 0.8333, 0.6667, 0.4126], ["N", 0.8333, 0.1667, 0.4126], ["Ga", 0.0, 0.5, 0.3715], ["Ga", 0.1667, 0.8333, 0.3715], ["Ga", 0.0, 0.0, 0.3715], ["Ga", 0.1667, 0.3333, 0.3715], ["Ga", 0.3333, 0.6667, 0.3715], ["Ga", 0.3333, 0.1667, 0.3715], ["Ga", 0.5, 0.5, 0.3715], ["Ga", 0.6667, 0.8333, 0.3715], ["Ga", 0.5, 0.0, 0.3715], ["Ga", 0.6667, 0.3333, 0.3715], ["Ga", 0.8333, 0.6667, 0.3715], ["Ga", 0.8333, 0.1667, 0.3715], ["N", 0.1667, 0.6667, 0.358], ["N", 0.3333, 1.0, 0.358], ["N", 0.1667, 0.1667, 0.358], ["N", 0.3333, 0.5, 0.358], ["N", 0.5, 0.8333, 0.358], ["N", 0.5, 0.3333, 0.358], ["N", 0.6667, 0.6667, 0.358], ["N", 0.8333, 1.0, 0.358], ["N", 0.6667, 0.1667, 0.358], ["N", 0.8333, 0.5, 0.358], ["N", 0.0, 0.8333, 0.358], ["N", 1.0, 0.3333, 0.358], ["H", 0.3333, 1.0, 0.3366], ["H", 0.1667, 0.1667, 0.3366], ["H", 0.3333, 0.5, 0.3366], ["H", 0.5, 0.8333, 0.3366], ["H", 0.6667, 0.6667, 0.3366], ["H", 0.6667, 0.1667, 0.3366], ["H", 0.8333, 0.5, 0.3366], ["H", 0.0, 0.8333, 0.3366], ["H", 1.0, 0.3333, 0.3366], ["Ga", 0.9984, 0.5064, 0.9975], ["Ga", 0.1692, 0.8344, 0.9995], ["Ga", 0.0025, 0.0008, 0.9994], ["Ga", 0.1693, 0.3353, 0.0004], ["Ga", 0.3367, 0.6713, 0.0013], ["Ga", 0.3345, 0.1683, 0.0009], ["Ga", 0.5038, 0.5053, 0.9999], ["Ga", 0.6675, 0.8347, 0.0019], ["Ga", 0.5056, 0.001, 0.0005], ["Ga", 0.6617, 0.3292, 0.0016], ["Ga", 0.833, 0.6693, 0.0007], ["Ga", 0.8399, 0.1671, 0.0005], ["N", 0.168, 0.6689, 0.0129], ["N", 0.3386, 0.0017, 0.0133], ["N", 0.1666, 0.1679, 0.0139], ["N", 0.3366, 0.5036, 0.0131], ["N", 0.5024, 0.8355, 0.0154], ["N", 0.4976, 0.3363, 0.0136], ["N", 0.6673, 0.6682, 0.0151], ["N", 0.8372, 0.9989, 0.0138], ["N", 0.6726, 0.1668, 0.0136], ["N", 0.828, 0.499, 0.0129], ["N", 0.0025, 0.8334, 0.0133], ["N", 0.0038, 0.341, 0.0123], ["Ga", 0.1665, 0.667, 0.0541], ["Ga", 0.3341, 0.9998, 0.0544], ["Ga", 0.1662, 0.1666, 0.0546], ["Ga", 0.3342, 0.5007, 0.0544], ["Ga", 0.5003, 0.8336, 0.0554], ["Ga", 0.4992, 0.3341, 0.0547], ["Ga", 0.6666, 0.6667, 0.0552], ["Ga", 0.8342, 0.9995, 0.0547], ["Ga", 0.6675, 0.166, 0.0547], ["Ga", 0.8329, 0.5002, 0.0542], ["Ga", 0.0004, 0.8335, 0.0543], ["Ga", 0.0008, 0.3353, 0.0539], ["N", 0.0, 0.5, 0.0681], ["N", 0.1667, 0.8333, 0.0681], ["N", 0.0, 0.0, 0.0681], ["N", 0.1667, 0.3333, 0.0681], ["N", 0.3333, 0.6667, 0.0681], ["N", 0.3333, 0.1667, 0.0681], ["N", 0.5, 0.5, 0.0681], ["N", 0.6667, 0.8333, 0.0681], ["N", 0.5, 0.0, 0.0681], ["N", 0.6667, 0.3333, 0.0681], ["N", 0.8333, 0.6667, 0.0681], ["N", 0.8333, 0.1667, 0.0681], ["Ga", 0.0, 0.5, 0.1092], ["Ga", 0.1667, 0.8333, 0.1092], ["Ga", 0.0, 0.0, 0.1092], ["Ga", 0.1667, 0.3333, 0.1092], ["Ga", 0.3333, 0.6667, 0.1092], ["Ga", 0.3333, 0.1667, 0.1092], ["Ga", 0.5, 0.5, 0.1092], ["Ga", 0.6667, 0.8333, 0.1092], ["Ga", 0.5, 0.0, 0.1092], ["Ga", 0.6667, 0.3333, 0.1092], ["Ga", 0.8333, 0.6667, 0.1092], ["Ga", 0.8333, 0.1667, 0.1092], ["N", 0.1667, 0.6667, 0.1227], ["N", 0.3333, 1.0, 0.1227], ["N", 0.1667, 0.1667, 0.1227], ["N", 0.3333, 0.5, 0.1227], ["N", 0.5, 0.8333, 0.1227], ["N", 0.5, 0.3333, 0.1227], ["N", 0.6667, 0.6667, 0.1227], ["N", 0.8333, 1.0, 0.1227], ["N", 0.6667, 0.1667, 0.1227], ["N", 0.8333, 0.5, 0.1227], ["N", 0.0, 0.8333, 0.1227], ["N", 1.0, 0.3333, 0.1227], ["Ga", 0.1667, 0.6667, 0.1638], ["Ga", 0.3333, 1.0, 0.1638], ["Ga", 0.1667, 0.1667, 0.1638], ["Ga", 0.3333, 0.5, 0.1638], ["Ga", 0.5, 0.8333, 0.1638], ["Ga", 0.5, 0.3333, 0.1638], ["Ga", 0.6667, 0.6667, 0.1638], ["Ga", 0.8333, 1.0, 0.1638], ["Ga", 0.6667, 0.1667, 0.1638], ["Ga", 0.8333, 0.5, 0.1638], ["Ga", 0.0, 0.8333, 0.1638], ["Ga", 1.0, 0.3333, 0.1638], ["N", 0.0, 0.5, 0.1773], ["N", 0.1667, 0.8333, 0.1773], ["N", 0.0, 0.0, 0.1773], ["N", 0.1667, 0.3333, 0.1773], ["N", 0.3333, 0.6667, 0.1773], ["N", 0.3333, 0.1667, 0.1773], ["N", 0.5, 0.5, 0.1773], ["N", 0.6667, 0.8333, 0.1773], ["N", 0.5, 0.0, 0.1773], ["N", 0.6667, 0.3333, 0.1773], ["N", 0.8333, 0.6667, 0.1773], ["N", 0.8333, 0.1667, 0.1773], ["Ga", 0.0, 0.5, 0.2184], ["Ga", 0.1667, 0.8333, 0.2184], ["Ga", 0.0, 0.0, 0.2184], ["Ga", 0.1667, 0.3333, 0.2184], ["Ga", 0.3333, 0.6667, 0.2184], ["Ga", 0.3333, 0.1667, 0.2184], ["Ga", 0.5, 0.5, 0.2184], ["Ga", 0.6667, 0.8333, 0.2184], ["Ga", 0.5, 0.0, 0.2184], ["Ga", 0.6667, 0.3333, 0.2184], ["Ga", 0.8333, 0.6667, 0.2184], ["Ga", 0.8333, 0.1667, 0.2184], ["N", 0.1667, 0.6667, 0.2319], ["N", 0.3333, 1.0, 0.2319], ["N", 0.1667, 0.1667, 0.2319], ["N", 0.3333, 0.5, 0.2319], ["N", 0.5, 0.8333, 0.2319], ["N", 0.5, 0.3333, 0.2319], ["N", 0.6667, 0.6667, 0.2319], ["N", 0.8333, 1.0, 0.2319], ["N", 0.6667, 0.1667, 0.2319], ["N", 0.8333, 0.5, 0.2319], ["N", 0.0, 0.8333, 0.2319], ["N", 1.0, 0.3333, 0.2319], ["H", 0.3333, 1.0, 0.2533], ["H", 0.1667, 0.1667, 0.2533], ["H", 0.3333, 0.5, 0.2533], ["H", 0.5, 0.8333, 0.2533], ["H", 0.6667, 0.6667, 0.2533], ["H", 0.6667, 0.1667, 0.2533], ["H", 0.8333, 0.5, 0.2533], ["H", 0.0, 0.8333, 0.2533], ["H", 1.0, 0.3333, 0.2533], ["O", 0.7897, 0.9143, 0.8447], ["P", 0.4714, 0.491, 0.7425], ["N", 0.03, 0.3423, 0.9292], ["P", 0.9445, 0.7919, 0.7395], ["N", 0.6363, 0.8068, 0.9616], ["O", 0.0336, 0.9051, 0.6757], ["N", 0.9698, 0.9208, 0.8037], ["O", 0.3426, 0.5023, 0.6735], ["O", 0.307, 0.1372, 0.9626], ["O", 0.8293, 0.7532, 0.7635], ["P", 0.8071, 0.0584, 0.7454], ["O", 0.1791, 0.8725, 0.9606], ["N", 0.6888, 0.6679, 0.867], ["N", 0.3861, 0.3483, 0.7585], ["O", 0.8982, 0.8826, 0.891], ["O", 0.1289, 0.8508, 0.6313], ["O", 0.04, 0.0828, 0.6264], ["O", 0.7556, 0.6118, 0.6233], ["O", 0.9911, 0.4136, 0.6651], ["O", 0.642, 0.3203, 0.7016], ["O", 0.3672, 0.8168, 0.8301], ["P", 0.0139, 0.0785, 0.796], ["P", 0.1787, 0.0055, 0.9516], ["O", 0.5335, 0.9696, 0.9627], ["P", 0.6684, 0.6832, 0.9511], ["O", 0.1621, 0.1013, 0.873], ["O", 0.3372, 0.598, 0.8076], ["Hf", 0.7528, 0.5342, 0.6961], ["P", 0.6607, 0.2919, 0.9386], ["P", 0.8816, 0.2009, 0.9351], ["O", 0.7139, 0.4404, 0.9308], ["N", 0.5979, 0.5197, 0.7251], ["P", 0.2445, 0.8143, 0.8124], ["O", 0.0401, 0.1441, 0.825], ["Hf", 0.2432, 0.5842, 0.7684], ["O", 0.044, 0.0012, 0.961], ["P", 0.6504, 0.6422, 0.639], ["O", 0.8581, 0.7283, 0.714], ["O", 0.8958, 0.5016, 0.7223], ["O", 0.1716, 0.376, 0.7716], ["O", 0.5773, 0.1813, 0.916], ["O", 0.2861, 0.0889, 0.7119], ["P", 0.6346, 0.2019, 0.6834], ["P", 0.506, 0.8289, 0.9507], ["O", 0.7925, 0.2551, 0.8433], ["O", 0.1596, 0.1485, 0.7795], ["O", 0.7977, 0.2843, 0.9438], ["O", 0.1352, 0.653, 0.9077], ["Hf", 0.0772, 0.0757, 0.7018], ["N", 0.2119, 0.3465, 0.6292], ["O", 0.9084, 0.0939, 0.7773], ["O", 0.8518, 0.215, 0.6313], ["N", 0.3089, 0.6064, 0.8627], ["O", 0.2307, 0.9372, 0.8162], ["P", 0.3951, 0.0538, 0.7199], ["Hf", 0.3072, 0.657, 0.9017], ["O", 0.786, 0.4443, 0.6589], ["P", 0.9426, 0.5199, 0.6542], ["O", 0.68, 0.6939, 0.9187], ["O", 0.5867, 0.2007, 0.6528], ["O", 0.5474, 0.5411, 0.961], ["P", 0.2464, 0.1561, 0.8995], ["P", 0.0957, 0.819, 0.6637], ["O", 0.2412, 0.8733, 0.6763], ["O", 0.3649, 0.7087, 0.9628], ["O", 0.2161, 0.3418, 0.9631], ["P", 0.793, 0.3647, 0.8613], ["O", 0.8841, 0.1415, 0.9646], ["P", 0.1232, 0.2023, 0.6475], ["N", 0.493, 0.0616, 0.6947], ["P", 0.7929, 0.7264, 0.893], ["Hf", 0.3871, 0.0345, 0.651], ["O", 0.0228, 0.5096, 0.769], ["P", 0.5078, 0.1932, 0.8858], ["P", 0.9626, 0.6511, 0.8328], ["O", 0.0321, 0.7239, 0.7484], ["O", 0.4187, 0.5935, 0.7473], ["O", 0.1924, 0.0154, 0.9187], ["N", 0.993, 0.6588, 0.6717], ["N", 0.8833, 0.0414, 0.7206], ["O", 0.543, 0.755, 0.8382], ["O", 0.2929, 0.489, 0.9202], ["N", 0.406, 0.2485, 0.8964], ["O", 0.3135, 0.6117, 0.6281], ["N", 0.0061, 0.1918, 0.6702], ["P", 0.3407, 0.501, 0.6429], ["O", 0.9158, 0.6694, 0.8018], ["O", 0.8141, 0.0969, 0.9131], ["P", 0.6856, 0.7574, 0.8411], ["O", 0.6789, 0.7894, 0.6295], ["O", 0.8079, 0.7111, 0.9635], ["O", 0.9846, 0.779, 0.8492], ["O", 0.2145, 0.1773, 0.668], ["O", 0.452, 0.0583, 0.8719], ["O", 0.1598, 0.2347, 0.73], ["P", 0.2198, 0.2803, 0.7592], ["P", 0.8965, 0.2429, 0.6628], ["N", 0.7053, 0.7047, 0.8109], ["O", 0.3466, 0.1453, 0.6255], ["O", 0.8709, 0.3921, 0.8893], ["O", 0.9859, 0.5551, 0.9621], ["O", 0.1684, 0.6166, 0.7293], ["N", 0.4921, 0.5235, 0.6284], ["O", 0.1792, 0.2301, 0.9164], ["O", 0.1112, 0.6712, 0.8266], ["O", 0.6351, 0.3241, 0.8709], ["O", 0.584, 0.2524, 0.9666], ["Hf", 0.9435, 0.5333, 0.9215], ["O", 0.673, 0.63, 0.6699], ["P", 0.023, 0.5757, 0.7407], ["P", 0.3796, 0.6792, 0.8351], ["P", 0.8497, 0.7664, 0.7963], ["O", 0.4882, 0.8184, 0.919], ["O", 0.4118, 0.0126, 0.748], ["O", 0.4402, 0.9348, 0.6257], ["O", 0.9934, 0.5499, 0.6241], ["Hf", 0.9903, 0.967, 0.8513], ["N", 0.7731, 0.1908, 0.6846], ["P", 0.177, 0.3544, 0.9329], ["N", 0.8519, 0.5092, 0.8446], ["O", 0.8721, 0.6534, 0.9021], ["O", 0.0421, 0.9451, 0.7378], ["O", 0.2572, 0.7645, 0.7833]]}, "definitions": "The barrier for holes is the channel's valence edge less the insulator's, and that for electrons is the insulator's conduction edge less the channel's. By our own rule, the glass's valence edge passes over one filled level for every 20 anions, which in oxides usually puts it 0.2 to 0.7 eV under the highest, and with nitrogen can put it further. Its conduction edge passes over up to as many empty levels that are spread over fewer than ten atoms.", "notes_on_the_results": {"why_null": "Most of this design's stacks have no gap, so charge can cross their interfaces and pin the line-up. The mean barriers are left null, as are those of each stack with no gap."}, "run_times": ["r²SCAN and HSE06 on the channel's crystal (4 atoms): 11 s on 16 vCPUs (Intel Xeon).", "melt, quench and vibrations of the glass with PET-MAD, 6 runs (111 atoms): 1,717 to 2,786 s each on 4 vCPUs (AMD EPYC).", "r²SCAN relaxation of the glass in the DFT code, 4 runs (111 atoms): 376 to 580 s each on 16 vCPUs (AMD EPYC).", "levels of the glass in the DFT code, once with HSE06 and twice with dielectric-dependent PBE0, 4 runs (111 atoms): 298 to 375 s each on 16 vCPUs (AMD EPYC, Intel Xeon).", "r²SCAN relaxation of the glass in the DFT code, with no result, 2 runs: 558 to 807 s each on 16 vCPUs (AMD EPYC).", "melt and quench of the insulator on the channel with PET-MAD, 10 runs (291 atoms): 1,017 to 2,329 s each on 16 vCPUs (AMD EPYC).", "r²SCAN relaxation of the stack in the DFT code, 10 runs (381 atoms): 634 to 2,368 s each on 16 vCPUs (Intel Xeon)."]}